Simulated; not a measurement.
{"series": "A free film of tetragonal (P4₂/nmc) Hf0.5Zr0.5O2 with (001) faces, at its crystal's own lattice, with 2 × (O replaced by 2 F) on each face of the cell", "what_changes": "the thickness", "about": "These values are gathered from the members' own records, and the series may have further members that aren't given here. A pair of members is compared in the methods that have both. The methods disagree on it if two put it in opposite orders, each by more than any stated margin, and it's otherwise too close to tell if one is within that margin. Signs are counted likewise. A percentage is null where the mean size is within the margin. Agreement between methods doesn't show that they're right.", "quantities": [{"quantity": "the mean surface energy of its two faces, against free HF and H2O at 0 K, in J/m²", "methods_and_checks": ["Single points, in VASP unless another code is named, on r²SCAN+rVV10 structures that the learned potential PET-MAD searched, at 0 K with static nuclei. One-shot HSE06 is HSE06's energy and levels on r²SCAN+rVV10's orbitals, without self-consistency. It hasn't been checked against measurements. A search with twice the effort, from another seed, found a lower form, by over 0.02 J/m², in 3 of 34 films with an ending or moved ions that keep their phase. The largest gain was 0.09 J/m², or 8% of their mean surface energy. The records give the forms so found, but a film with no such start may have missed as much."], "members": [{"member": "2 layers", "note": "It has left its phase, as it was cut."}, {"member": "4 layers", "note": "It has left its phase, as it was cut, and its middle fits the polar orthorhombic (Pca2₁) crystal. The bare film that its change counts from is only metastable, 0.06 J/m² over one that has left the phase, in r²SCAN+rVV10."}, {"member": "6 layers", "note": "A film that we count as having left this phase is 0.41 J/m² lower in r²SCAN+rVV10. Any faces with which it leaves its phase are passed over, so its faces needn't be those that it has at other thicknesses. The bare film that its change counts from is only metastable, 0.13 J/m² over one that has left the phase, in r²SCAN+rVV10.", "r²SCAN+rVV10": -0.881, "r²SCAN": -1.016, "PBEsol": -0.788, "LDA": -1.026, "one-shot HSE06": -0.831, "HSE06": -0.838}, {"member": "8 layers", "note": "A film that we count as having left this phase is 0.41 J/m² lower in r²SCAN+rVV10. Any faces with which it leaves its phase are passed over, so its faces needn't be those that it has at other thicknesses.", "r²SCAN+rVV10": -0.864, "r²SCAN": -1.005, "PBEsol": -0.764, "LDA": -0.975, "one-shot HSE06": -0.811, "HSE06": -0.816}], "agreement": {"margin": 0.02, "all methods": {"on_each_member's_sign": {"agree": 2, "disagree": 0}, "on_each_pair's_order": {"agree": 0, "disagree": 0, "too_close_to_tell": 1}}, "r²SCAN against r²SCAN+rVV10": {"on_each_member's_sign": {"agree": 2, "disagree": 0}, "on_each_pair's_order": {"agree": 0, "disagree": 0, "too_close_to_tell": 1}, "mean_difference": -0.138, "mean_absolute_difference_as_percent_of_the_mean_size": 15.8, "mean_absolute_difference_in_changes_between_members_as_percent_of_their_mean_size": null}, "PBEsol against r²SCAN+rVV10": {"on_each_member's_sign": {"agree": 2, "disagree": 0}, "on_each_pair's_order": {"agree": 0, "disagree": 0, "too_close_to_tell": 1}, "mean_difference": 0.0965, "mean_absolute_difference_as_percent_of_the_mean_size": 11.1, "mean_absolute_difference_in_changes_between_members_as_percent_of_their_mean_size": null}, "LDA against r²SCAN+rVV10": {"on_each_member's_sign": {"agree": 2, "disagree": 0}, "on_each_pair's_order": {"agree": 0, "disagree": 0, "too_close_to_tell": 1}, "mean_difference": -0.128, "mean_absolute_difference_as_percent_of_the_mean_size": 14.7, "mean_absolute_difference_in_changes_between_members_as_percent_of_their_mean_size": null}, "one-shot HSE06 against r²SCAN+rVV10": {"on_each_member's_sign": {"agree": 2, "disagree": 0}, "on_each_pair's_order": {"agree": 0, "disagree": 0, "too_close_to_tell": 1}, "mean_difference": 0.0515, "mean_absolute_difference_as_percent_of_the_mean_size": 5.9, "mean_absolute_difference_in_changes_between_members_as_percent_of_their_mean_size": null}, "HSE06 against r²SCAN+rVV10": {"on_each_member's_sign": {"agree": 2, "disagree": 0}, "on_each_pair's_order": {"agree": 0, "disagree": 0, "too_close_to_tell": 1}, "mean_difference": 0.0455, "mean_absolute_difference_as_percent_of_the_mean_size": 5.2, "mean_absolute_difference_in_changes_between_members_as_percent_of_their_mean_size": null}}}, {"quantity": "the film's energy over the compound's usual crystal, against free HF and H2O at 0 K, in meV per cation", "methods_and_checks": ["Single points, in VASP unless another code is named, on r²SCAN+rVV10 structures that the learned potential PET-MAD searched, at 0 K with static nuclei. One-shot HSE06 is HSE06's energy and levels on r²SCAN+rVV10's orbitals, without self-consistency. It hasn't been checked against measurements. A search with twice the effort, from another seed, found a lower form, by over 0.02 J/m², in 3 of 34 films with an ending or moved ions that keep their phase. The largest gain was 0.09 J/m², or 8% of their mean surface energy. The records give the forms so found, but a film with no such start may have missed as much."], "members": [{"member": "2 layers", "note": "It has left its phase, as it was cut.", "r²SCAN+rVV10": -1023.7, "r²SCAN": -1103.0, "PBEsol": -905.0, "LDA": -1078.7, "one-shot HSE06": -958.6, "HSE06": -961.2}, {"member": "4 layers", "note": "It has left its phase, as it was cut, and its middle fits the polar orthorhombic (Pca2₁) crystal. The bare film that its change counts from is only metastable, 0.06 J/m² over one that has left the phase, in r²SCAN+rVV10.", "r²SCAN+rVV10": -464.5, "r²SCAN": -499.2, "PBEsol": -407.4, "LDA": -512.2, "one-shot HSE06": -427.3, "HSE06": -428.8}, {"member": "6 layers", "note": "A film that we count as having left this phase is 0.41 J/m² lower in r²SCAN+rVV10. Any faces with which it leaves its phase are passed over, so its faces needn't be those that it has at other thicknesses. The bare film that its change counts from is only metastable, 0.13 J/m² over one that has left the phase, in r²SCAN+rVV10.", "r²SCAN+rVV10": -140.3, "r²SCAN": -157.2, "PBEsol": -103.4, "LDA": -189.0, "one-shot HSE06": -96.1, "HSE06": -99.1}, {"member": "8 layers", "note": "A film that we count as having left this phase is 0.41 J/m² lower in r²SCAN+rVV10. Any faces with which it leaves its phase are passed over, so its faces needn't be those that it has at other thicknesses.", "r²SCAN+rVV10": -78.3, "r²SCAN": -87.4, "PBEsol": -46.2, "LDA": -110.5, "one-shot HSE06": -36.6, "HSE06": -38.9}], "agreement": {"margin": 3.0, "all methods": {"on_each_member's_sign": {"agree": 4, "disagree": 0}, "on_each_pair's_order": {"agree": 6, "disagree": 0}}, "r²SCAN against r²SCAN+rVV10": {"on_each_member's_sign": {"agree": 4, "disagree": 0}, "on_each_pair's_order": {"agree": 6, "disagree": 0}, "mean_difference": -35.0, "mean_absolute_difference_as_percent_of_the_mean_size": 8.2, "mean_absolute_difference_in_changes_between_members_as_percent_of_their_mean_size": 7.2}, "PBEsol against r²SCAN+rVV10": {"on_each_member's_sign": {"agree": 4, "disagree": 0}, "on_each_pair's_order": {"agree": 6, "disagree": 0}, "mean_difference": 61.2, "mean_absolute_difference_as_percent_of_the_mean_size": 14.3, "mean_absolute_difference_in_changes_between_members_as_percent_of_their_mean_size": 8.9}, "LDA against r²SCAN+rVV10": {"on_each_member's_sign": {"agree": 4, "disagree": 0}, "on_each_pair's_order": {"agree": 6, "disagree": 0}, "mean_difference": -45.9, "mean_absolute_difference_as_percent_of_the_mean_size": 10.8, "mean_absolute_difference_in_changes_between_members_as_percent_of_their_mean_size": 2.2}, "one-shot HSE06 against r²SCAN+rVV10": {"on_each_member's_sign": {"agree": 4, "disagree": 0}, "on_each_pair's_order": {"agree": 6, "disagree": 0}, "mean_difference": 47.1, "mean_absolute_difference_as_percent_of_the_mean_size": 11.0, "mean_absolute_difference_in_changes_between_members_as_percent_of_their_mean_size": 2.7}, "HSE06 against r²SCAN+rVV10": {"on_each_member's_sign": {"agree": 4, "disagree": 0}, "on_each_pair's_order": {"agree": 6, "disagree": 0}, "mean_difference": 44.7, "mean_absolute_difference_as_percent_of_the_mean_size": 10.5, "mean_absolute_difference_in_changes_between_members_as_percent_of_their_mean_size": 2.6}}}, {"quantity": "the film's gap, in eV", "methods_and_checks": ["Single points, in VASP unless another code is named, on r²SCAN+rVV10 structures that the learned potential PET-MAD searched, at 0 K with static nuclei. One-shot HSE06 is HSE06's energy and levels on r²SCAN+rVV10's orbitals, without self-consistency. The crystals' ionisation energies in HSE06, one-shot or self-consistent, against 9 from photoemission on oxides and GaN: 7% off on average (our mark is 10%), and 3 are too large in size; the changes between them are 71% off (mark 50%), and 24 of 27 go the right way. This missed our marks. A search with twice the effort, from another seed, found a lower form, by over 0.02 J/m², in 3 of 34 films with an ending or moved ions that keep their phase. The largest gain was 0.09 J/m², or 8% of their mean surface energy. The records give the forms so found, but a film with no such start may have missed as much. One-shot gaps are wider than self-consistent ones by 10% in TiO2, 32% in CeO2, and within 5% of them in our other compounds that had both."], "members": [{"member": "2 layers", "note": "It has left its phase, as it was cut.", "r²SCAN+rVV10": 4.84, "one-shot HSE06": 6.15, "HSE06": 6.07}, {"member": "4 layers", "note": "It has left its phase, as it was cut, and its middle fits the polar orthorhombic (Pca2₁) crystal. The bare film that its change counts from is only metastable, 0.06 J/m² over one that has left the phase, in r²SCAN+rVV10.", "r²SCAN+rVV10": 4.55, "one-shot HSE06": 5.83, "HSE06": 5.74}, {"member": "6 layers", "note": "A film that we count as having left this phase is 0.41 J/m² lower in r²SCAN+rVV10. Any faces with which it leaves its phase are passed over, so its faces needn't be those that it has at other thicknesses. The bare film that its change counts from is only metastable, 0.13 J/m² over one that has left the phase, in r²SCAN+rVV10.", "r²SCAN+rVV10": 4.35, "one-shot HSE06": 5.67, "HSE06": 5.51}, {"member": "8 layers", "note": "A film that we count as having left this phase is 0.41 J/m² lower in r²SCAN+rVV10. Any faces with which it leaves its phase are passed over, so its faces needn't be those that it has at other thicknesses.", "r²SCAN+rVV10": 4.45, "one-shot HSE06": 5.77, "HSE06": 5.61}], "agreement": {"margin": 0.05, "all methods": {"on_each_member's_sign": {"agree": 4, "disagree": 0}, "on_each_pair's_order": {"agree": 6, "disagree": 0}}, "one-shot HSE06 against r²SCAN+rVV10": {"on_each_member's_sign": {"agree": 4, "disagree": 0}, "on_each_pair's_order": {"agree": 6, "disagree": 0}, "mean_difference": 1.31, "mean_absolute_difference_as_percent_of_the_mean_size": 28.8, "mean_absolute_difference_in_changes_between_members_as_percent_of_their_mean_size": 8.3}, "HSE06 against r²SCAN+rVV10": {"on_each_member's_sign": {"agree": 4, "disagree": 0}, "on_each_pair's_order": {"agree": 6, "disagree": 0}, "mean_difference": 1.19, "mean_absolute_difference_as_percent_of_the_mean_size": 26.1, "mean_absolute_difference_in_changes_between_members_as_percent_of_their_mean_size": 15.3}}}, {"quantity": "the crystal's ionisation energy through the film's faces, as their mean, in eV", "methods_and_checks": ["Single points, in VASP unless another code is named, on r²SCAN+rVV10 structures that the learned potential PET-MAD searched, at 0 K with static nuclei. One-shot HSE06 is HSE06's energy and levels on r²SCAN+rVV10's orbitals, without self-consistency. The crystals' ionisation energies in HSE06, one-shot or self-consistent, against 9 from photoemission on oxides and GaN: 7% off on average (our mark is 10%), and 3 are too large in size; the changes between them are 71% off (mark 50%), and 24 of 27 go the right way. This missed our marks. A search with twice the effort, from another seed, found a lower form, by over 0.02 J/m², in 3 of 34 films with an ending or moved ions that keep their phase. The largest gain was 0.09 J/m², or 8% of their mean surface energy. The records give the forms so found, but a film with no such start may have missed as much. One-shot gaps are wider than self-consistent ones by 10% in TiO2, 32% in CeO2, and within 5% of them in our other compounds that had both."], "members": [{"member": "2 layers", "note": "It has left its phase, as it was cut."}, {"member": "4 layers", "note": "It has left its phase, as it was cut, and its middle fits the polar orthorhombic (Pca2₁) crystal. The bare film that its change counts from is only metastable, 0.06 J/m² over one that has left the phase, in r²SCAN+rVV10."}, {"member": "6 layers", "note": "A film that we count as having left this phase is 0.41 J/m² lower in r²SCAN+rVV10. Any faces with which it leaves its phase are passed over, so its faces needn't be those that it has at other thicknesses. The bare film that its change counts from is only metastable, 0.13 J/m² over one that has left the phase, in r²SCAN+rVV10.", "r²SCAN+rVV10": 8.72, "one-shot HSE06": 9.43, "HSE06": 9.51}, {"member": "8 layers", "note": "A film that we count as having left this phase is 0.41 J/m² lower in r²SCAN+rVV10. Any faces with which it leaves its phase are passed over, so its faces needn't be those that it has at other thicknesses.", "r²SCAN+rVV10": 8.78, "one-shot HSE06": 9.49, "HSE06": 9.57}], "agreement": {"margin": 0.05, "all methods": {"on_each_member's_sign": {"agree": 2, "disagree": 0}, "on_each_pair's_order": {"agree": 1, "disagree": 0}}, "one-shot HSE06 against r²SCAN+rVV10": {"on_each_member's_sign": {"agree": 2, "disagree": 0}, "on_each_pair's_order": {"agree": 1, "disagree": 0}, "mean_difference": 0.71, "mean_absolute_difference_as_percent_of_the_mean_size": 8.1, "mean_absolute_difference_in_changes_between_members_as_percent_of_their_mean_size": 0.0}, "HSE06 against r²SCAN+rVV10": {"on_each_member's_sign": {"agree": 2, "disagree": 0}, "on_each_pair's_order": {"agree": 1, "disagree": 0}, "mean_difference": 0.79, "mean_absolute_difference_as_percent_of_the_mean_size": 9.0, "mean_absolute_difference_in_changes_between_members_as_percent_of_their_mean_size": 0.0}}}, {"quantity": "the energy of the change from the bare film, against free HF and H2O at 0 K, in eV for each (O replaced by 2 F)", "methods_and_checks": ["Single points, in VASP unless another code is named, on r²SCAN+rVV10 structures that the learned potential PET-MAD searched, at 0 K with static nuclei. One-shot HSE06 is HSE06's energy and levels on r²SCAN+rVV10's orbitals, without self-consistency. It hasn't been checked against measurements. A search with twice the effort, from another seed, found a lower form, by over 0.02 J/m², in 3 of 34 films with an ending or moved ions that keep their phase. The largest gain was 0.09 J/m², or 8% of their mean surface energy. The records give the forms so found, but a film with no such start may have missed as much."], "members": [{"member": "2 layers", "note": "It has left its phase, as it was cut.", "r²SCAN+rVV10": -2.37, "r²SCAN": -2.271, "PBEsol": -2.035, "LDA": -2.417, "one-shot HSE06": -2.028, "HSE06": -2.03}, {"member": "4 layers", "note": "It has left its phase, as it was cut, and its middle fits the polar orthorhombic (Pca2₁) crystal. The bare film that its change counts from is only metastable, 0.06 J/m² over one that has left the phase, in r²SCAN+rVV10.", "r²SCAN+rVV10": -2.464, "r²SCAN": -2.355, "PBEsol": -2.131, "LDA": -2.541, "one-shot HSE06": -2.131, "HSE06": -2.132}, {"member": "6 layers", "note": "A film that we count as having left this phase is 0.41 J/m² lower in r²SCAN+rVV10. Any faces with which it leaves its phase are passed over, so its faces needn't be those that it has at other thicknesses. The bare film that its change counts from is only metastable, 0.13 J/m² over one that has left the phase, in r²SCAN+rVV10.", "r²SCAN+rVV10": -2.067, "r²SCAN": -1.954, "PBEsol": -1.746, "LDA": -2.184, "one-shot HSE06": -1.703, "HSE06": -1.709}, {"member": "8 layers", "note": "A film that we count as having left this phase is 0.41 J/m² lower in r²SCAN+rVV10. Any faces with which it leaves its phase are passed over, so its faces needn't be those that it has at other thicknesses.", "r²SCAN+rVV10": -2.055, "r²SCAN": -1.946, "PBEsol": -1.729, "LDA": -2.148, "one-shot HSE06": -1.688, "HSE06": -1.693}], "agreement": {"margin": 0.03, "all methods": {"on_each_member's_sign": {"agree": 4, "disagree": 0}, "on_each_pair's_order": {"agree": 5, "disagree": 0, "too_close_to_tell": 1}}, "r²SCAN against r²SCAN+rVV10": {"on_each_member's_sign": {"agree": 4, "disagree": 0}, "on_each_pair's_order": {"agree": 5, "disagree": 0, "too_close_to_tell": 1}, "mean_difference": 0.108, "mean_absolute_difference_as_percent_of_the_mean_size": 4.8, "mean_absolute_difference_in_changes_between_members_as_percent_of_their_mean_size": 2.7}, "PBEsol against r²SCAN+rVV10": {"on_each_member's_sign": {"agree": 4, "disagree": 0}, "on_each_pair's_order": {"agree": 5, "disagree": 0, "too_close_to_tell": 1}, "mean_difference": 0.329, "mean_absolute_difference_as_percent_of_the_mean_size": 14.7, "mean_absolute_difference_in_changes_between_members_as_percent_of_their_mean_size": 3.2}, "LDA against r²SCAN+rVV10": {"on_each_member's_sign": {"agree": 4, "disagree": 0}, "on_each_pair's_order": {"agree": 5, "disagree": 0, "too_close_to_tell": 1}, "mean_difference": -0.0835, "mean_absolute_difference_as_percent_of_the_mean_size": 3.7, "mean_absolute_difference_in_changes_between_members_as_percent_of_their_mean_size": 14.8}, "one-shot HSE06 against r²SCAN+rVV10": {"on_each_member's_sign": {"agree": 4, "disagree": 0}, "on_each_pair's_order": {"agree": 5, "disagree": 0, "too_close_to_tell": 1}, "mean_difference": 0.352, "mean_absolute_difference_as_percent_of_the_mean_size": 15.7, "mean_absolute_difference_in_changes_between_members_as_percent_of_their_mean_size": 8.1}, "HSE06 against r²SCAN+rVV10": {"on_each_member's_sign": {"agree": 4, "disagree": 0}, "on_each_pair's_order": {"agree": 5, "disagree": 0, "too_close_to_tell": 1}, "mean_difference": 0.348, "mean_absolute_difference_as_percent_of_the_mean_size": 15.5, "mean_absolute_difference_in_changes_between_members_as_percent_of_their_mean_size": 7.1}}}, {"quantity": "the mean surface stress, in N/m", "methods_and_checks": ["Single points, in VASP unless another code is named, on r²SCAN+rVV10 structures that the learned potential PET-MAD searched, at 0 K with static nuclei. One-shot HSE06 is HSE06's energy and levels on r²SCAN+rVV10's orbitals, without self-consistency. It hasn't been checked against measurements. A search with twice the effort, from another seed, found a lower form, by over 0.02 J/m², in 3 of 34 films with an ending or moved ions that keep their phase. The largest gain was 0.09 J/m², or 8% of their mean surface energy. The records give the forms so found, but a film with no such start may have missed as much."], "members": [{"member": "2 layers", "note": "It has left its phase, as it was cut."}, {"member": "4 layers", "note": "It has left its phase, as it was cut, and its middle fits the polar orthorhombic (Pca2₁) crystal. The bare film that its change counts from is only metastable, 0.06 J/m² over one that has left the phase, in r²SCAN+rVV10."}, {"member": "6 layers", "note": "A film that we count as having left this phase is 0.41 J/m² lower in r²SCAN+rVV10. Any faces with which it leaves its phase are passed over, so its faces needn't be those that it has at other thicknesses. The bare film that its change counts from is only metastable, 0.13 J/m² over one that has left the phase, in r²SCAN+rVV10.", "r²SCAN+rVV10": -3.3}, {"member": "8 layers", "note": "A film that we count as having left this phase is 0.41 J/m² lower in r²SCAN+rVV10. Any faces with which it leaves its phase are passed over, so its faces needn't be those that it has at other thicknesses.", "r²SCAN+rVV10": -1.8}]}]}